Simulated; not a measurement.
{"formula": "BaZr2Bi2", "space_group": "I4/mmm", "property": "orbital make-up of the electronic states", "method": {"name": "r²SCAN+rVV10, with Löwdin's projections of the states", "program": "our DFT code", "known_error": "In our tests on 61 crystals, our DFT code and VASP agreed within 0.05 eV on a centre and 1 point on a share nine times in ten, but another choice of orbitals often changes a share by 10 to 60% of itself, and typically moves a centre by 0.1 eV, or by 0.3 for an early metal's d and 0.7 for a metal's p."}, "notes": ["Our DFT code projects the states on free atoms' orbitals, made orthogonal by Löwdin's method, and our own script averages over energy, so counts and shares are approximate.", "A shell's centre is the mean energy of the middle 80% of its filled states, over all its element's atoms, and its marks are the means around their 10% and 90% points. Its count includes its share of the bonds, so a formally empty shell has one too.", "Energies are from the Fermi level, and states are counted down to −17 eV. A shell may have gaps between its marks, so its centre is a mean and needn't be a level. Weight in a distant band can pull a mark far out, and the centre too.", "Densities of states are of both spins, and are converged to about 5%, except beside narrow peaks and in dips. Those at the Fermi level are averaged over about 0.1 eV, so beside a steep edge they take in its tail.", "The rest of the states lies in shells that aren't named, such as most elements' outer s, or in no orbital, as between the atoms. Most metals' empty p shells aren't projected on, so their neighbours' counts and shares take in part of that weight.", "The empty d shell of Ba is projected on for the shares, and not for the counts.", "The d shell of Ba is wide enough to take in part of the neighbours' states, so its weight at the Fermi level can be too high.", "These states are calculated without spin–orbit coupling, which would split Ba 5p and Bi 6p."], "caution": "The crystal's structure or ground state is in some doubt; see the notes after the results.", "structure": {"cell": {"a": 4.52, "c": 15.284}, "sites": [["Ba", "2a", 0, 0, 0], ["Zr", "4d", 0, 0.5, 0.25], ["Bi", "4e", 0, 0, 0.3811]], "relaxed_in": "r²SCAN+rVV10", "starting_structure": "a calculated one from the Alexandria database"}, "values": {"filled_shells": {"Ba 5p": {"electrons_per_atom": 6.0, "centre_eV": -14.04, "lower_mark_eV": -14.3, "upper_mark_eV": -13.6}, "Zr 4d": {"electrons_per_atom": 3.1, "centre_eV": -1.44, "lower_mark_eV": -4.3, "upper_mark_eV": -0.2}, "Bi 6s": {"electrons_per_atom": 1.7, "centre_eV": -10.89, "lower_mark_eV": -11.3, "upper_mark_eV": -9.0}, "Bi 6p": {"electrons_per_atom": 4.0, "centre_eV": -2.5, "lower_mark_eV": -3.8, "upper_mark_eV": -1.1}}, "states_at_the_fermi_level_per_eV_per_atom": 0.58, "mean_states_per_eV_per_atom_in_ranges_from_the_fermi_level": {"−1.5 to 0 eV": 0.72, "−0.3 to 0 eV": 0.8, "0 to 0.3 eV": 0.58, "0 to 1.5 eV": 0.56}, "shares_at_the_fermi_level_percent": {"Zr 4d": 78, "Ba 5d": 8, "Bi 6p": 6, "Bi 6s": 1, "the rest": 6}, "states_at_the_fermi_level_per_eV_per_atom_of_its_element": {"Ba 5d": 0.23, "Zr 4d": 1.13, "Bi 6s": 0.013, "Bi 6p": 0.094}}, "ground_state": {"method": "r²SCAN+rVV10", "program": "our DFT code", "energy_above_hull_meV_per_atom": 105, "magnetic_order": "antiferromagnetic"}, "notes_on_the_results": {"notes": ["Within 1.5 eV of the Fermi level the density of states, per eV and atom and averaged over about 0.1 eV, is highest (0.90) at −0.35 eV. It stays above half of that from −0.83 to +1.28 eV. Within 1.5 eV of the Fermi level it is lowest (0.36) at +1.40 eV.", "The remaining notes are on the crystal's structure and ground state.", "DFT often gives a metal weak moments that the real one lacks, so this one's may not be real.", "In its magnetic order, a distortion strains the crystal by up to 0.7% and shifts atoms by up to 0.05 Å, which is averaged out in the structure that is given."]}, "run_times": {"this_property": ["Our DFT code, r²SCAN+rVV10 single point with density of states, 2 runs (10 atoms, 256 k-points, 1,800-point k-mesh for the density of states, spin-polarised): 3.4 to 3.5 min each on 16 vCPUs (AMD EPYC).", "Of these, the runs added for the analysis of the shells (methods run: r²SCAN+rVV10) used 57 vCPU-minutes.", "Of these, the runs added for the analysis of the Fermi level (methods run: r²SCAN+rVV10) used 54 vCPU-minutes.", "A calculation may also rest on runs that weren't added for it."]}}